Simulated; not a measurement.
{"formula": "FePO4", "space_group": "Pbca", "property": "orbital make-up of the electronic states", "method": {"name": "r²SCAN+U (U = 2.5 eV on Fe), with Löwdin's projections of the states", "program": "our DFT code", "known_error": "In our tests on eleven compounds of Cr to Ni, VASP's U, which acts on other orbitals than our DFT code's, gave the d states 1 to 9 points more of the valence edge, in one made the lowest empty state another band's, and moved the d states' centre up by up to 0.4 eV and the anion's p down by up to 0.6 in the five where those were compared, while another choice of orbitals often changes a share by 10 to 60% of itself."}, "notes": ["Our DFT code projects the states on free atoms' orbitals, made orthogonal by Löwdin's method, and our own script averages over energy, so counts and shares are approximate.", "A shell's centre is the mean energy of the middle 80% of its filled states, over all its element's atoms, and its marks are the means around their 10% and 90% points. Its count includes its share of the bonds, so a formally empty shell has one too.", "What a shell has below the lowest energy that is counted, as in the 2s bands of N, O and F, is left out, so its count can be short.", "Energies are from the valence-band top, and states are counted down to −12 eV. A shell may have gaps between its marks, so its centre is a mean and needn't be a level. Weight in a distant band can pull a mark far out, and the centre too.", "The U lowers the filled states of the shell that it acts on and raises the empty ones, so these figures depend on its size.", "The shares of the highest filled and the lowest empty state are means over any states that are degenerate with them. Those within 0.3 eV can differ, since a flatter band nearby can outweigh that state.", "The rest of the states lies in shells that aren't named, such as most elements' outer s, or in no orbital, as between the atoms. Most metals' empty p shells aren't projected on, so their neighbours' counts and shares take in part of that weight.", "The remaining notes are on the crystal's structure and ground state.", "A real form can lie above another if it is made at high pressure or temperature. DFT can also misrank two forms, as r²SCAN puts rutile above anatase, and hcp Co above bcc.", "In our tests on oxides, the gap in r²SCAN with a U missed measured ones by 0.5 eV on average, and was about as often too wide as too narrow.", "r²SCAN+U can choose the wrong magnetic order, or give one to a crystal that really has none."], "caution": "The crystal's structure or ground state is in some doubt; see the notes after the results.", "structure": {"cell": {"a": 8.724, "b": 9.284, "c": 9.416}, "sites": [["Fe", "8c", 0.0688, 0.2126, 0.1015], ["P", "8c", 0.1179, 0.6166, 0.6774], ["O", "8c", 0.0202, 0.1578, 0.9161], ["O", "8c", 0.1029, 0.6954, 0.8199], ["O", "8c", 0.1178, 0.0463, 0.204], ["O", "8c", 0.2325, 0.1586, 0.6033]], "relaxed_in": "r²SCAN+U (U = 2.5 eV on Fe)", "starting_structure": "a measured one from the Crystallography Open Database"}, "values": {"filled_shells": {"Fe 3d": {"electrons_per_atom": 5.7, "centre_eV": -5.26, "lower_mark_eV": -7.5, "upper_mark_eV": -1.5}, "P 3p": {"electrons_per_atom": 1.0, "centre_eV": -5.0, "lower_mark_eV": -6.9, "upper_mark_eV": -2.4}, "O 2p": {"electrons_per_atom": 5.1, "centre_eV": -2.77, "lower_mark_eV": -6.8, "upper_mark_eV": -0.5}}, "shares_within_0.3_eV_of_the_valence_band_top_percent": {"O 2p": 90, "Fe 3d": 9, "the rest": 1}, "shares_within_0.3_eV_of_the_conduction_band_bottom_percent": {"Fe 3d": 87, "O 2p": 10, "P 3p": 1, "the rest": 1}, "shares_of_the_highest_filled_state_percent": {"O 2p": 91, "Fe 3d": 8, "the rest": 1}, "shares_of_the_lowest_empty_state_percent": {"Fe 3d": 89, "O 2p": 8, "P 3p": 1, "the rest": 2}}, "ground_state": {"method": "r²SCAN+U", "program": "our DFT code", "energy_above_hull_meV_per_atom": 30, "magnetic_order": "antiferromagnetic"}, "notes_on_the_results": {"notes": ["The remaining notes are on the crystal's structure and ground state.", "The crystal lies 30 meV per atom above another structure of this formula, one from the Materials Project in space group P-1.", "Another structure of this formula, a measured one (COD 1518115) in space group P3_121, lies 13 meV per atom below the crystal."]}, "run_times": {"this_property": ["Our DFT code, r²SCAN+U single point with density of states (48 atoms, 3×3×3 k-mesh, 252-point k-mesh for the density of states, spin-polarised): 12 min on 16 vCPUs (AMD EPYC)."]}}